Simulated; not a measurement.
{"formula": "Ag2Ge3Te4", "space_group": "C2/m", "property": "infrared spectrum", "method": {"name": "r²SCAN+rVV10, from the harmonic vibrations at Γ and the Born charges, with the response to a field in r²SCAN", "program": "dft", "known_error": "In our tests of r²SCAN on 200 measured infrared and Raman lines of 41 crystals, half of the frequencies were within 1.6% and nine in ten within 7%, soft ones worst, but no intensity was compared with a measurement."}, "notes": ["By symmetry, the optical modes are 8Ag + 4Bg, seen in Raman spectra alone; and 4Au + 8Bu, seen in infrared spectra alone.", "Only a few kinds of bond are examined in naming a mode's motion, so it may also stretch others.", "The lines are at their harmonic, transverse frequencies, and a negative one is imaginary. Stability away from Γ wasn't calculated. Intensities are areas, averaged over directions and for a mole of the formula as it's written. A relative one has the largest as 100, and is null where symmetry forbids the line. Brackets give the direction of the field that is absorbed. Only the main shares of the kinetic energy are given.", "The values leave out spin–orbit coupling.", "The remaining notes are on the crystal's structure and ground state.", "r²SCAN+rVV10 puts Cu's and Ag's filled d levels too high, so such a compound's gap is typically 0.6 to 1.1 eV too narrow, and can close."], "caution": "Some of these results are doubtful; see the notes after them.", "structure": {"cell": {"a": 13.888, "b": 4.369, "c": 9.815, "beta": 126.91}, "sites": [["Ag", "4i", 0.3046, 0, 0.6082], ["Ge", "2a", 0, 0, 0], ["Ge", "4i", 0.37, 0, 0.2276], ["Te", "4i", 0.0489, 0, 0.3427], ["Te", "4i", 0.3215, 0, 0.9119]], "relaxed_in": "r²SCAN+rVV10", "starting_structure": "a calculated one from the Alexandria database"}, "values": {"infrared_active_lines": 12, "strongest_line_cm-1": null, "as_calculated_for_the_unstable_structure": {"strongest_line_cm-1": null, "its_intensity_km_per_mol": null, "total_intensity_km_per_mol": 7970, "highest_polar_longitudinal_frequency_cm-1": 173, "lines": [{"frequency_cm-1": -82, "symmetry": "Au (∥ b)", "relative_intensity": 100, "raman_active": false, "kinetic_energy": "Ge 60%, Te 38%", "motion": "stretches Ge–Te"}, {"frequency_cm-1": -52, "symmetry": "Bu (⊥ b)", "relative_intensity": 53, "raman_active": false, "kinetic_energy": "Ge 72%, Te 28%", "motion": "stretches Ge–Te"}, {"frequency_cm-1": 41, "symmetry": "Bu (⊥ b)", "relative_intensity": 3, "raman_active": false, "kinetic_energy": "Te 70%, Ag 25%"}, {"frequency_cm-1": 46, "symmetry": "Bg", "relative_intensity": null, "raman_active": true, "kinetic_energy": "Ge 86%", "motion": "stretches Ge–Te"}, {"frequency_cm-1": 47, "symmetry": "Ag", "relative_intensity": null, "raman_active": true, "kinetic_energy": "Ag 57%, Te 28%, Ge 15%"}, {"frequency_cm-1": 60, "symmetry": "Au (∥ b)", "relative_intensity": 0, "raman_active": false, "kinetic_energy": "Ag 43%, Te 37%, Ge 20%"}, {"frequency_cm-1": 68, "symmetry": "Bu (⊥ b)", "relative_intensity": 0, "raman_active": false, "kinetic_energy": "Te 49%, Ag 36%"}, {"frequency_cm-1": 72, "symmetry": "Ag", "relative_intensity": null, "raman_active": true, "kinetic_energy": "Te 53%, Ge 29%, Ag 18%"}, {"frequency_cm-1": 84, "symmetry": "Au (∥ b)", "relative_intensity": 0, "raman_active": false, "kinetic_energy": "Ge 96%", "motion": "stretches Ge–Te"}, {"frequency_cm-1": 88, "symmetry": "Ag", "relative_intensity": null, "raman_active": true, "kinetic_energy": "Te 57%, Ge 33%"}, {"frequency_cm-1": 90, "symmetry": "Bu (⊥ b)", "relative_intensity": 0, "raman_active": false, "kinetic_energy": "Ag 50%, Ge 35%, Te 16%", "motion": "stretches Ag–Te"}, {"frequency_cm-1": 91, "symmetry": "Bg", "relative_intensity": null, "raman_active": true, "kinetic_energy": "Te 98%", "motion": "stretches Ge–Te"}, {"frequency_cm-1": 96, "symmetry": "Ag", "relative_intensity": null, "raman_active": true, "kinetic_energy": "Te 64%, Ag 25%"}, {"frequency_cm-1": 101, "symmetry": "Bg", "relative_intensity": null, "raman_active": true, "kinetic_energy": "Te 70%, Ag 17%"}, {"frequency_cm-1": 105, "symmetry": "Bu (⊥ b)", "relative_intensity": 16, "raman_active": false, "kinetic_energy": "Ge 77%, Te 21%", "motion": "stretches Ge–Te"}, {"frequency_cm-1": 108, "symmetry": "Au (∥ b)", "relative_intensity": 1, "raman_active": false, "kinetic_energy": "Te 68%, Ag 31%", "motion": "stretches Ag–Te"}, {"frequency_cm-1": 111, "symmetry": "Ag", "relative_intensity": null, "raman_active": true, "kinetic_energy": "Te 66%, Ge 24%", "motion": "stretches Ge–Te"}, {"frequency_cm-1": 124, "symmetry": "Ag", "relative_intensity": null, "raman_active": true, "kinetic_energy": "Ag 69%, Ge 22%", "motion": "stretches Ag–Te"}, {"frequency_cm-1": 126, "symmetry": "Bu (⊥ b)", "relative_intensity": 4, "raman_active": false, "kinetic_energy": "Ge 57%, Te 34%", "motion": "stretches Ge–Te"}, {"frequency_cm-1": 135, "symmetry": "Ag", "relative_intensity": null, "raman_active": true, "kinetic_energy": "Te 73%, Ge 17%", "motion": "stretches Ag–Te and Ge–Te"}, {"frequency_cm-1": 135, "symmetry": "Bu (⊥ b)", "relative_intensity": 0, "raman_active": false, "kinetic_energy": "Ge 34%, Te 34%, Ag 33%", "motion": "stretches Ag–Te"}, {"frequency_cm-1": 149, "symmetry": "Bg", "relative_intensity": null, "raman_active": true, "kinetic_energy": "Ag 78%, Te 22%", "motion": "stretches Ag–Te"}, {"frequency_cm-1": 169, "symmetry": "Ag", "relative_intensity": null, "raman_active": true, "kinetic_energy": "Te 50%, Ge 49%", "motion": "stretches Ge–Te"}, {"frequency_cm-1": 170, "symmetry": "Bu (⊥ b)", "relative_intensity": 1, "raman_active": false, "kinetic_energy": "Ge 59%, Te 40%", "motion": "stretches Ge–Te"}]}}, "ground_state": {"method": "r²SCAN+rVV10", "program": "dft", "energy_above_hull_meV_per_atom": 101, "magnetic_order": "none"}, "notes_on_the_results": {"notes": ["The mode at 82i cm⁻¹ would give the strongest line if its frequency were real. No line or strength counts as a value, since the structure is unstable.", "The Born charges, as means over directions and each element's atoms, are 1.83 for Ag, 5.78 for Ge and −5.25 for Te. A line's dipole needn't follow from the mean Born charges, since their principal values run from 0.96 to 2.34 for Ag, from 1.81 to 8.30 for Ge and from −8.20 to −1.87 for Te.", "An imaginary frequency means that in r²SCAN+rVV10 the crystal would distort along that vibration. Moving the atoms along the vibration at 82i cm⁻¹ would lower the space group to C2."]}, "run_times": {"this_property": ["r²SCAN+rVV10 finite-difference Γ-point phonons with their ground state (9 atoms, 108 k-points): 2.0 min on 16 vCPUs (Intel Xeon).", "r²SCAN DFPT permittivity and Born charges with their ground state (9 atoms, 108 k-points, 450-point k-mesh for the density and further k-points of its own for the field's response): 2.1 min on 16 vCPUs (AMD EPYC).", "Together these used 65 vCPU-minutes."]}}